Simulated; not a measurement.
{"formula": "Ca3WN3", "space_group": "P6_3/m", "property": "relaxed structure and formation energy", "method": {"name": "r²SCAN", "program": "dft", "known_error": "On compounds other than oxides and halides in our tests, it missed measured formation enthalpies by 0.06 eV per atom and volumes by 1.6% on average. Its competing phases and elements may have used any of our builds. Put on one zero, their energies agreed within 0.13 meV per atom in nine of ten, but about one magnetic run in fifty ended in another state."}, "notes": ["The values with spin–orbit coupling rest on a further run, with no atom moved and the spins started along c. All the others leave it out.", "The hull is built from a list of measured and predicted phases of these elements, in the same method. Most of those were relaxed by a learned potential and then loosely by DFT, which in a few left the potential's cell as it was.", "In our tests the cohesive energies of 22 transition metals missed by 0.4 eV per atom on average, and a compound carries its elements' errors in proportion.", "The states at the Fermi level are averaged over about 0.1 eV.", "The formation energy is relative to fcc Ca, bcc W and N₂ molecules.", "r²SCAN can give a metal moments that are too large, or that the real one lacks, and can choose the wrong order."], "caution": "Some of these results are doubtful; see the notes after them.", "structure": {"cell": {"a": 7.565, "c": 5.079}, "sites": [["Ca", "6h", 0.3432, 0.1218, 0.25], ["W", "2c", "1/3", "2/3", 0.25], ["N", "6h", 0.1391, 0.7487, 0.25]], "relaxed_in": "r²SCAN", "before_relaxation": {"source": "a guess, made by putting other elements into another crystal's structure, and relaxing or resizing it with learned potentials", "space_group": "P6_3/m", "cell": {"a": 7.548, "c": 5.039}, "sites": [["Ca", "6h", 0.3493, 0.1285, 0.25], ["W", "2c", "1/3", "2/3", 0.25], ["N", "6h", 0.1435, 0.7593, 0.25]]}}, "values": {"formation_energy_eV_per_atom": -1.034, "energy_above_hull_meV_per_atom": 73, "cohesive_energy_eV_per_atom": 5.12, "band_gap_eV": 0.0, "states_at_fermi_level_per_eV_per_atom": 0.27, "unenhanced_sommerfeld_coefficient_mJ_per_K2_per_mol_of_atoms": 0.64, "density_g_per_cm3": 4.57, "volume_Å3_per_atom": 17.98, "magnetic_order": "ferromagnetic", "kind_of_order_is_decided_in_this_method": false, "net_moment_μB_per_formula_unit": 0.99, "formation_energy_with_spin_orbit_eV_per_atom": -1.028, "band_gap_with_spin_orbit_eV": 0.0, "states_at_fermi_level_with_spin_orbit_per_eV_per_atom": 0.28, "dimensions_of_bonding": 3, "is_polar": false, "nearest_neighbours_Å": {"W–N": 1.86, "Ca–N": 2.45}, "neighbours": {"Ca": "4 N (2 at 2.45 and 2 at 2.56 Å) [CaN₄, with angles of 93, 133 and 166°]", "W": "3 N at 1.86 Å [WN₃ trigonal plane]", "N": "1 W at 1.86 Å and 4 Ca (2 at 2.45 and 2 at 2.56 Å)"}, "shortest_distances_of_other_pairs_Å": {"Ca–W": 3.33, "Ca–Ca": 3.41}, "lowest_mixture_of_other_formulas": [{"formula": "Ca3WN4", "space_group": "Pmn2_1", "share_of_atoms": 0.686, "formation_energy_eV_per_atom": -1.278, "structure_is_from": "OQMD"}, {"formula": "Ca2N", "space_group": "R-3m", "share_of_atoms": 0.257, "formation_energy_eV_per_atom": -0.897, "structure_is_from": "the Materials Project"}, {"formula": "W", "share_of_atoms": 0.057}], "energy_above_that_mixture_meV_per_atom": 73}, "notes_on_the_results": {"notes": ["DFT reaches this structure both by itself and after a learned potential has taken the relaxation's first steps. No distortion of lower symmetry was looked for, except any that an order of spins or orbitals brings, so the crystal may be unstable against one.", "A rougher run with slight opposed spins ended close enough in energy to parallel spins that those may not be the lowest, so the kind of order isn't decided.", "Through its 4 N, Ca shares edges with 4 Ca, and corners with 4 Ca (Ca–N–Ca 107 to 166°) and 4 W. Through its 3 N, W shares corners with 12 Ca.", "Another structure of this formula, one built by analogy with a form of Ca₃CrN₃, in space group Cmcm, lies 51 meV per atom below the crystal. That structure has a formation energy of −1.085 eV per atom and 16.5 Å³ per atom, and is listed with 14 atoms in its primitive cell. On its own mesh of k-points, that structure's gap is zero in r²SCAN (a full calculation may find another magnetic order, and a gap that differs by about 1 eV).", "The relaxed crystal is itself among the listed phases, one built by analogy with a form of Ca₃MoN₃.", "It has no gap, as the valence and conduction bands overlap, by at least 0.45 eV.", "With spin–orbit coupling it has no gap, as the valence and conduction bands, of both spins together, overlap by at least 0.43 eV. Without it there is none, as they overlap by at least 0.45 eV. The two overlaps come from different k-points, so a change in them needn't all be the coupling's."]}, "run_times": {"relaxation_and_ground_state": ["The learned potential PET-MAD, first guess at the structure, which DFT may not use (14 atoms): 11 s on 4 vCPUs (Intel Xeon).", "r²SCAN single point, 6 runs (14 atoms): from 6 s (175 k-points, light settings) to 21 s (175 k-points, spin-polarised, light settings) on 4 vCPUs (AMD EPYC), summing to 69 s.", "r²SCAN single point, 9 runs: from 6 s (14 atoms, 252 k-points, spin-polarised, light settings) to 45 s (14 atoms, 490 k-points, spin-polarised) on 16 vCPUs, summing to 2.9 min.", "r²SCAN relaxation, 4 runs: from 12 s (14 atoms, 96 k-points, spin-polarised, 6 steps) to 50 s (28 atoms, 100 k-points, spin-polarised, 2 steps) on 16 vCPUs, summing to 98 s.", "r²SCAN single point with band energies, 4 runs (14 atoms, 490 k-points, spin-polarised): from 14 s (bands at 41 k-points) to 28 s (bands at 9 k-points) on 16 vCPUs (AMD EPYC), summing to 76 s.", "r²SCAN single point with density of states (14 atoms, 96 k-points, 768-point k-mesh for the density of states, spin-polarised): 22 s on 16 vCPUs (Intel Xeon).", "r²SCAN+SOC single point with density of states (14 atoms, 96 k-points, 768-point k-mesh for the density of states): 29 s on 16 vCPUs (AMD EPYC).", "r²SCAN+SOC single point with band energies (14 atoms, 96 k-points, bands at 17 k-points): 18 s on 16 vCPUs (AMD EPYC).", "Together these used 1.9 vCPU-hours."]}}